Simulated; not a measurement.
{"property": "core-level binding energies and their shifts (XPS)", "surface": "α-cristobalite SiO₂(101) with 4.9 single silanols per nm²", "species": "What this step leaves on the surface.", "step": "β-hydride elimination, on α-cristobalite SiO₂(101) with 4.9 single silanols per nm²: first GaEt₃ binds at O–H and loses Et as C₂H₆; and in this step the grafted group's Et gives a hydrogen to the central atom and leaves", "equation": "O–GaEt₂* → O–GaHEt* + CH₂=CH₂", "notation": "A star marks what is bound to the surface. The atoms before a grafted atom count the surface's hydrogens that its ligands have taken, and it may be bonded to more. Et is ethyl.", "molecules": ["GaEt₃, triethylgallium (TEGa)"], "structure_from": "r²SCAN+rVV10 in our DFT code relaxed it, after a search with a learned potential. In that functional the step's energy is +1.43 eV, where a negative one is downhill. That doesn't show that the step occurs, and the product may have lower forms.", "series": ["Core levels after a step on α-cristobalite SiO₂(101) with 4.9 single silanols per nm²: first MEt₃ binds at O–H and loses Et as C₂H₆; and in this step the grafted group's Et gives a hydrogen to the central atom and leaves, changing the central atom M", "Core levels after a step on α-cristobalite SiO₂(101) with 4.9 single silanols per nm²: first GaL₃ binds at O–H and loses L as HL; and in this step the grafted group's L gives a hydrogen to the central atom and leaves, changing the ligand L"], "slab": "The slab was cut from the bulk crystal, with two sheets of tetrahedra. Its lowest layers are held at the bulk's places, and their cut bonds are capped with H. Its top was annealed with the learned potential PET-MAD-S 1.6, and r²SCAN+rVV10 then chose among several forms. Here its cell has 64 O, 32 Si, 21 H, Ga and 2 C in all, on 1.63 nm², which makes 0.61 of the added species per nm².", "definition": "A binding energy is the energy that takes one electron out of that atom's core shell, with the other electrons relaxed and the nuclei held, as in the main line of an X-ray photoelectron spectrum (XPS). It counts from the clean face's vacuum level, with the substrate's own lines held where they are on the clean face, as spectra are aligned in practice. A measured spectrum counts from the sample's Fermi level, and so lies several eV lower, so it's the distances between the lines here, the substrate's included, that compare with one. A shift is this line less the other, so that a positive one is a higher binding energy. Its initial-state part is the change in the depth of the shell's Kohn–Sham level without a hole, and its final-state part is the rest, which is negative where the hole is better screened. Satellites, multiplets and vibrations are left out.", "method": "Plane-wave PAW DFT in VASP 6.6.1, in r²SCAN, HSE06 and PBEsol, all on that one structure, with a cutoff of 450 eV, real-space projectors, Gaussian smearing of 0.05 eV, the Γ point, and the Coulomb kernel cut off across the vacuum. The PAW files are O, Si_GW, H, Ga_d and C. Each energy is the difference of two self-consistent total energies, with and without the hole (ΔSCF). The hole is spherical and has no spin, and the rest of the core is frozen. The runs have no spin. The electron leaves the slab. Our own classical correction turns the thin slab, with a hole in every cell, into a thick solid with one hole. It treats the hole as a charge in a layered dielectric (after Komsa and Pasquarello, Phys. Rev. Lett. 110, 095505, 2013), whose permittivity is the slab's own answer to a field in r²SCAN. With a hole the bands' fillings are held, with few or no empty bands, so VASP's warnings of too few bands and of their order are expected. The energy is minimised until a step gains under 3 meV, or for at most 16 steps (twice, if those still gain over 30), in PBEsol from the ground state's orbitals, and then in each other functional from the last one's. That aims at the state which grows out of the ground state, though where the hole pulls an empty level down, electrons can drift into it. Charges are Bader's, from critic2, and count the hole's own. They're only a rough guide to a shift, since a hole makes its atom's basin swell, and the border between two atoms of one element moves easily. So a species' gain of Bader electrons overstates what the hole draws from the slab, most of all where its atom is bonded to the surface. A bond here is a distance within about 0.4 Å of the sum of two covalent radii.", "scale": "The calculation gives only differences, so each functional is made to match one measured line of each element, which no shift depends on: Ga 2p3/2 at 1116.4 eV from the Fermi level in gallium (as given by the X-Ray Data Booklet), with HSE06 made to match r²SCAN on GaMe3 gas instead; C 1s at 290.84 eV in CH4 gas (as given by Wang and Chong, 2025); O 1s at 539.9 eV in H2O gas (as given by Ozaki et al., 2016); Si 2p3/2 at 107.1 eV in SiH4 gas (our estimate from the 107.3 eV that Ozaki et al., 2016 give for Si 2p, which we take for the doublet's centre). ", "known_errors": "Our lab check was on OH, water and small molecules on oxides, half of them on TiO₂. r²SCAN missed 14 measured shifts between two lines of one element in one sample by 0.30 eV on average, or 11% of their mean size (HSE06 by 0.31 eV and PBEsol by 0.29 eV), and by 1.1 at most, and had the right sign in 14 of the 14 of 0.2 eV or more. It missed 4 distances between lines of unlike elements by 0.34 eV on average, or 0.16% (HSE06 by 0.26 eV and PBEsol by 0.53 eV), and by 0.5 at most. That met our own marks. It had no case like this one, with such a species on this sort of substrate, so these values' errors may be larger. The scale of Ga is set in a metallic crystal, and carries over to other materials less well. On such scales r²SCAN's binding energies of gases were off from measurements by -0.1 to +0.1 eV for Sn, -1.2 to -0.3 eV for Ti, -1.1 to -0.3 eV for Cr, +0.3 to +0.4 eV for Fe and +0.2 to +0.9 eV for Co (at most 0.3%), and no other element was tested. A distance between such a line and another element's has that error too, and shifts between like compounds should be surer. On the molecules by which we chose the PAW files, r²SCAN's shifts differed on average from those of all-electron PySCF, whose whole core relaxes, by 0.04 eV for Ga (2%; 4 molecules; 0.29 eV in the final-state part alone), 0.05 eV for C (1%; 10 molecules; 0.03 eV in the final-state part alone), 0.03 eV for O (2%; 8 molecules; 0.05 eV in the final-state part alone) and 0.18 eV for Si (7%; 6 molecules; 0.11 eV in the final-state part alone). In tests on a few insulators and semiconductors, a line moved by 0.03 eV on average and 0.16 at most with the holes twice as far apart, at the same coverage (21 holes, in PBEsol); by 0.03 eV on average and 0.10 at most with a thicker slab (9 holes, in PBEsol); by 0.01 eV on average and 0.08 at most with a finer k-mesh (15 holes, in PBEsol); by 0.03 eV on average and 0.13 at most with a cutoff of 600 eV and exact projectors (9 holes, in r²SCAN). Between our thin slabs of one compound, the distance of the substrate's own lines from each other varies by up to about 0.4 eV (0.7 in SrTiO₃). No shift of a surface species from a free molecule was checked against measurements, and such a one also has the error of the face's vacuum level. The lines are for this coverage, and include the field of the species in the other cells. In three PBEsol tests outside metals, a quarter of the coverage moved a line by 0.14 to 0.37 eV, or 14 to 27% of the species' change to the vacuum level. A line also depends on its structure: bonds 0.02 Å shorter moved one molecule's Hf 4f by 0.22 eV.", "substrate": {"about": "Its own lines are of a hole on one atom near the clean slab's middle, which is only 4 Å under its outermost atoms, moved by their initial-state shifts to the mean of that element's atoms there.", "binding_energy_eV": {"Si 2p3/2": {"r²SCAN": 108.64, "HSE06": 108.69, "PBEsol": 108.4}, "O 1s": {"r²SCAN": 537.97, "HSE06": 537.95, "PBEsol": 537.94}}, "electronic_permittivity_in_the_slab's_middle_in_r²SCAN": 2.2, "change_of_the_vacuum_level_from_the_clean_face's_in_r²SCAN_eV": -0.14}, "lines": [{"line": "Ga 2p3/2", "atom": "Ga1", "which_is": "Ga in C2H6Ga, bonded to H and C, and to 2 O of the surface", "atoms_like_it_with_itself": 1, "bond_lengths_ang": {"H": [1.56], "C": [1.95], "surface O": [1.84, 2.19]}, "height_over_the_clean_face's_outermost_heavy_atom_ang": 1.0, "binding_energy_eV": {"r²SCAN": 1123.23, "HSE06": 1123.27, "PBEsol": 1123.07}, "shifts": [{"from": "free GaEt3's Ga bonded to 3 C", "eV": {"r²SCAN": 0.47, "HSE06": 0.51, "PBEsol": 0.41}, "initial-state_part_in_r²SCAN_eV": 0.74, "final-state_part_in_r²SCAN_eV": -0.27}], "in_r²SCAN": {"bader_charge_without_and_with_the_hole_e": [1.45, 1.77], "species'_gain_of_bader_electrons_with_the_hole": 0.24, "correction_for_the_hole's_images_already_included_eV": 2.16}}, {"line": "C 1s", "atom": "C2", "which_is": "C in C2H6Ga, bonded to 2 H, C and Ga", "atoms_like_it_with_itself": 1, "bond_lengths_ang": {"H": [1.09, 1.09], "C": [1.53], "Ga": [1.95]}, "height_over_the_clean_face's_outermost_heavy_atom_ang": 2.2, "binding_energy_eV": {"r²SCAN": 289.53, "HSE06": 289.56, "PBEsol": 289.64}, "shifts": [{"from": "free GaEt3's C bonded to 2 H, C and Ga", "eV": {"r²SCAN": 0.05, "HSE06": 0.05, "PBEsol": 0.03}, "initial-state_part_in_r²SCAN_eV": 0.54, "final-state_part_in_r²SCAN_eV": -0.49}], "in_r²SCAN": {"bader_charge_without_and_with_the_hole_e": [-0.35, -1.17], "species'_gain_of_bader_electrons_with_the_hole": 0.13, "correction_for_the_hole's_images_already_included_eV": 2.26}}, {"line": "C 1s", "atom": "C3", "which_is": "C in C2H6Ga, bonded to 3 H and C", "atoms_like_it_with_itself": 1, "bond_lengths_ang": {"H": [1.09, 1.09, 1.09], "C": [1.53]}, "height_over_the_clean_face's_outermost_heavy_atom_ang": 1.6, "binding_energy_eV": {"r²SCAN": 289.91, "HSE06": 289.92, "PBEsol": 289.9}, "shifts": [{"from": "free GaEt3's C bonded to 3 H and C", "eV": {"r²SCAN": -0.41, "HSE06": -0.41, "PBEsol": -0.44}, "initial-state_part_in_r²SCAN_eV": 0.21, "final-state_part_in_r²SCAN_eV": -0.62}], "in_r²SCAN": {"bader_charge_without_and_with_the_hole_e": [0.12, -1.07], "species'_gain_of_bader_electrons_with_the_hole": 0.08, "correction_for_the_hole's_images_already_included_eV": 2.23}}, {"line": "O 1s", "atom": "O4", "which_is": "surface O bonded to H and Si, and to Ga of the species", "atoms_like_it_with_itself": 1, "bond_lengths_ang": {"H": [0.97], "Si": [1.67], "species Ga": [2.19]}, "hydrogen_bonds": ["donated to O, 2.29 Å from the H"], "height_over_the_clean_face's_outermost_heavy_atom_ang": -0.1, "binding_energy_eV": {"r²SCAN": 539.34, "HSE06": 539.34, "PBEsol": 539.24}, "shifts": [{"from": "the substrate's own line", "eV": {"r²SCAN": 1.37, "HSE06": 1.39, "PBEsol": 1.3}, "initial-state_part_in_r²SCAN_eV": 1.21, "final-state_part_in_r²SCAN_eV": 0.16}], "in_r²SCAN": {"bader_charge_without_and_with_the_hole_e": [-1.46, -0.89], "correction_for_the_hole's_images_already_included_eV": 2.04}}, {"line": "O 1s", "atom": "O5", "which_is": "surface O bonded to Si, and to Ga of the species", "atoms_like_it_with_itself": 1, "bond_lengths_ang": {"Si": [1.58], "species Ga": [1.84]}, "height_over_the_clean_face's_outermost_heavy_atom_ang": -0.3, "binding_energy_eV": {"r²SCAN": 536.39, "HSE06": 536.34, "PBEsol": 536.44}, "shifts": [{"from": "the substrate's own line", "eV": {"r²SCAN": -1.58, "HSE06": -1.61, "PBEsol": -1.5}, "initial-state_part_in_r²SCAN_eV": -1.17, "final-state_part_in_r²SCAN_eV": -0.41}], "in_r²SCAN": {"bader_charge_without_and_with_the_hole_e": [-1.5, -0.84], "correction_for_the_hole's_images_already_included_eV": 2.04}}], "agreement_of_the_functionals": {"shifts_whose_sign_they_agree_on": 4, "shifts_whose_sign_they_disagree_on": 0, "other_shifts_within_0.1_eV_of_zero_in_one_or_more": 1, "their_mean_span": "0.07 eV, or 9% of the shifts' mean size"}, "clean_face's_top_atoms'_binding_energies_in_r²SCAN_eV": ["O bonded to H and Si, 0.3 Å deep: 538.52", "O bonded to 2 Si, 1.3 Å deep: 538.13", "O bonded to 2 Si, 1.9 Å deep: 538.04", "O bonded to 2 Si, 2.9 Å deep: 537.98"], "structure": {"about": "In Å, with z along the outward normal. The atoms with lines are numbered, and the rest of the species and the slab's nearest atoms follow.", "cell_ang": [[12.857, 0.0, 0.0], [-2.052, 12.692, 0.0], [0.0, 0.0, 22.0]], "atoms": ["Ga1 0.00 0.00 0.00", "C2 0.18 -1.55 1.17", "C3 -0.46 -2.82 0.61", "O4 1.91 -0.13 -1.06", "O5 -1.25 -0.25 -1.32", "H 0.05 -3.16 -0.29", "H -0.42 -3.64 1.33", "H -1.51 -2.66 0.34", "H -0.27 -1.28 2.13", "H 1.24 -1.71 1.38", "H 0.07 1.53 0.29", "H 2.21 -1.06 -1.02", "Si -1.50 -0.91 -2.74", "Si 2.28 0.68 -2.47", "H -1.15 2.60 -0.55", "O 0.97 1.55 -2.78", "O -1.01 0.13 -3.91", "O 2.52 -0.45 -3.59", "O 2.48 -3.31 -1.36", "O -0.67 -2.29 -2.92", "O -3.04 -1.34 -3.03", "O 3.56 1.65 -2.32", "O -1.78 3.23 -0.95", "O 0.68 -4.46 -2.99", "O -1.84 -4.65 -2.32", "Si -0.79 -3.86 -3.27", "Si -0.22 1.54 -3.89", "H 3.38 -3.38 -1.02", "Si 2.23 -4.07 -2.79", "O 4.69 -1.63 -2.77"]}, "run_times": ["the ground state of a slab in VASP, in PBEsol and then r²SCAN and then HSE06, with its answer to a field (120 atoms): 1,194 s on 16 vCPUs (AMD EPYC).", "a core hole of a slab in VASP, in PBEsol and then r²SCAN and then HSE06, 5 runs (120 atoms): 578 to 667 s each on 16 vCPUs (AMD EPYC, Intel Xeon)."]}